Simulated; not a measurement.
{"formula": "SrMg2P2", "space_group": "P-3m1", "property": "electric field gradients and quadrupole couplings", "method": {"name": "r²SCAN", "program": "dft", "known_error": "In our tests on 74 crystals, 83 quadrupole couplings of various elements lay typically 10% from the measured ones, and within 25% four times in five, though small ones can be far off."}, "notes": ["The gradients are for atoms at rest. Vzz is the tensor's principal value of largest size. A coupling is the size of eQVzz/h, for the isotope's tabulated quadrupole moment Q (Stone, IAEA, INDC(NDS)-0833, 2021).", "The remaining notes are on the crystal's structure and ground state.", "The gap in r²SCAN is typically 20 to 30% too narrow, by our tests."], "structure": {"cell": {"a": 4.298, "c": 7.257}, "sites": [["Sr", "1a", 0, 0, 0], ["Mg", "2d", "1/3", "2/3", 0.3713], ["P", "2d", "1/3", "2/3", 0.7344]], "relaxed_in": "r²SCAN", "starting_structure": "a calculated one, made by putting other elements into a structure from the Materials Project or the Crystallography Open Database and relaxing it with the learned potential PET-OMat"}, "values": {"sites": {"Sr": {"Vzz_1e21_V_per_m2": -1.25, "asymmetry": 0.0, "isotope": "87Sr", "quadrupole_coupling_size_MHz": 9.23, "highest_NQR_line_MHz": 1.54}, "Mg": {"Vzz_1e21_V_per_m2": 0.23, "asymmetry": 0.0, "Vzz_axis": "along c (towards a neighbouring P)", "isotope": "25Mg", "quadrupole_coupling_size_MHz": 1.1, "highest_NQR_line_MHz": 0.33}, "P": {"Vzz_1e21_V_per_m2": 0.11, "asymmetry": 0.0}}}, "ground_state": {"method": "r²SCAN", "program": "dft", "energy_above_hull_meV_per_atom": 0, "magnetic_order": "none"}, "run_times": {"this_property": ["r²SCAN single point with electric field gradients (5 atoms, 375 k-points): 4 s on 4 vCPUs (AMD EPYC)."]}}